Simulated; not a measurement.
{"formula": "SrFe2(PO4)2", "space_group": "P2_1/c", "property": "band gap and magnetic moments under pressure", "method": {"name": "r²SCAN+U (U = 2.5 eV on Fe), from cells of slightly less and more volume with the shape and atoms relaxed, at 0 K", "program": "dft", "known_error": "In our tests of r²SCAN on nine mostly stiff crystals without moments, the gap's dE/d ln V was on average 1.0 eV from the measured one and its dE/dP 7 meV per GPa, though a soft crystal's error per GPa can be many times that, and those tests say nothing of a magnet's slopes."}, "notes": ["The remaining notes are on the crystal's structure and ground state.", "In our tests on oxides, the gap in r²SCAN with a U missed measured ones by 0.5 eV on average, and was about as often too wide as too narrow.", "r²SCAN+U can choose the wrong magnetic order, or give one to a crystal that really has none."], "values": {"gap_slope_with_pressure_meV_per_GPa": -18.2, "gap_slope_with_log_volume_eV": 1.5, "least_direct_gap_slope_with_log_volume_eV": 1.46, "log_moment_slope_with_log_volume": 0.02, "hydrostatic_bulk_modulus_GPa": 82.3}, "structure": {"cell": {"a": 9.387, "b": 6.874, "c": 10.552, "beta": 109.57}, "sites": [["Sr", "4e", 0.1963, 0.1207, 0.4836], ["Fe", "4e", 0.2145, 0.6061, 0.665], ["Fe", "4e", 0.4187, 0.651, 0.3826], ["P", "4e", 0.0758, 0.6463, 0.3782], ["P", "4e", 0.4648, 0.1709, 0.3295], ["O", "4e", 0.0503, 0.684, 0.9623], ["O", "4e", 0.0722, 0.0826, 0.2274], ["O", "4e", 0.1532, 0.0159, 0.9797], ["O", "4e", 0.1919, 0.6956, 0.3059], ["O", "4e", 0.3634, 0.6536, 0.1412], ["O", "4e", 0.3904, 0.5131, 0.8621], ["O", "4e", 0.3935, 0.2062, 0.1768], ["O", "4e", 0.4347, 0.1584, 0.9142]], "relaxed_in": "r²SCAN+U (U = 2.5 eV on Fe)", "starting_structure": "a calculated one from the Materials Project"}, "ground_state": {"method": "r²SCAN+U", "program": "dft", "energy_above_hull_meV_per_atom": 0, "band_gap_eV": 3.32, "magnetic_order": "antiferromagnetic"}, "notes_on_the_results": {"notes": ["With 2% less and more volume (steps of 0.02 in ln V), and the shape and atoms relaxed, in the same magnetic order, the pressure changes by +1.74 and −1.55 GPa, which is a bulk modulus of 82.3 GPa. Each 1% of volume changes a by 0.33%, b by 0.39% and c by 0.30%, and the angles too.", "The r²SCAN+U gap changes by −32 meV when squeezed and by +28 meV when stretched, so dE/d ln V is 1.50 eV and dE/dP is −18.2 meV per GPa.", "The least direct gap changes by −31 meV when squeezed and by +27 meV when stretched, so its dE/d ln V is 1.46 eV and its dE/dP is −17.8 meV per GPa.", "The integral of the spin density's size, which is 0.61 μB per atom, changes by −0.05% when squeezed and by +0.05% when stretched, so d ln m/d ln V is 0.02."]}, "run_times": {"this_property": ["r²SCAN+U relaxation in a fixed cell, 9 runs (52 atoms, 72 k-points, spin-polarised): from 3.8 min (4 steps) to 5.5 min (6 steps) on 16 vCPUs (AMD EPYC), summing to 42 min.", "r²SCAN+U single point with band energies, 3 runs (52 atoms, 72 k-points, spin-polarised): from 1.9 min to 2.4 min (both of those: bands at 60 k-points) on 16 vCPUs (AMD EPYC), summing to 6.5 min.", "Together these used 13 vCPU-hours."]}}